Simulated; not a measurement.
{"formula": "MoF6", "space_group": "Im-3m", "property": "relaxed structure and formation energy", "method": {"name": "r²SCAN+rVV10", "program": "dft", "known_error": "On crystals of molecules or chains in our tests, it missed measured formation enthalpies by 0.07 eV per atom and volumes by 3% on average; but in 131 F-rich crystals, r²SCAN+rVV10, mostly without a U, made every volume smaller than the measured one, by 6% on average. Its competing phases and elements may have used any of our builds. Put on one zero, their energies agreed within 0.13 meV per atom in nine of ten, but about one magnetic run in fifty ended in another state."}, "notes": ["A learned potential took the relaxation's first steps, and DFT finished it. No distortion of lower symmetry was looked for, except any that an order of spins or orbitals brings, so the crystal may be unstable against one.", "The hull is built from a list of measured and predicted phases of these elements, in the same method. Most of those were relaxed by a learned potential and then loosely by DFT, which in a few left the potential's cell as it was.", "In our tests the cohesive energies of 22 transition metals missed by 0.4 eV per atom on average, and a compound carries its elements' errors in proportion.", "The cohesive energy is relative to free atoms, and not to free molecules.", "The formation energy is relative to bcc Mo and F₂ molecules.", "A real form can lie above another if it is made at high pressure or temperature. DFT can also misrank two forms, as r²SCAN puts rutile above anatase, and hcp Co above bcc.", "In a crystal of molecules, the gap in r²SCAN+rVV10 was typically 35 to 45% narrower than by G₀W₀ in our tests."], "values": {"formation_energy_eV_per_atom": -2.66, "energy_above_hull_meV_per_atom": 46, "cohesive_energy_eV_per_atom": 4.28, "band_gap_eV": 4.72, "gap_is_direct": false, "least_direct_gap_eV": 4.81, "density_g_per_cm3": 2.76, "volume_Å3_per_atom": 18.07, "magnetic_order": "none", "dimensions_of_bonding": 0, "is_polar": false, "nearest_neighbours_Å": {"Mo–F": 1.83}, "neighbours": {"Mo": "6 F at 1.83 Å [MoF₆ octahedron]", "F": "1 Mo at 1.83 Å"}, "lowest_mixture_of_other_formulas": [{"formula": "MoF5", "space_group": "C2/m", "share_of_atoms": 0.857, "formation_energy_eV_per_atom": -2.7, "structure_is_from": "the Materials Project"}, {"formula": "F2", "space_group": "Cmce", "share_of_atoms": 0.143, "formation_energy_eV_per_atom": -0.092, "structure_is_from": "the Materials Project"}], "energy_above_that_mixture_meV_per_atom": -333}, "measured": ["Measured: density 2.88 g/cm³ (body-centred cubic, 278 K).", "Measured on MoF6 (Pnma): volume 14.21 Å³/atom (diffraction).", "Measured on MoF6 (Pnma): volume 14.84 Å³/atom (diffraction)."], "structure": {"cell": {"a": 6.324}, "sites": [["Mo", "2a", 0, 0, 0], ["F", "12e", 0.2891, 0, 0]], "relaxed_in": "r²SCAN+rVV10", "before_relaxation": {"source": "a calculated one from the Materials Project", "space_group": "Im-3m", "cell": {"a": 6.335}, "sites": [["Mo", "2a", 0, 0, 0], ["F", "12e", 0.2893, 0, 0]]}}, "notes_on_the_results": {"notes": ["The strongest bonds, judged by their lengths, form separate MoF₆ groups, and the shortest contact between those is F–F at 2.67 Å.", "The crystal lies 46 meV per atom above another structure of this formula, a measured one (COD 4343834) in space group Pnma. That structure has a formation energy of −2.706 eV per atom and 13.4 Å³ per atom, and is listed with 28 atoms in its primitive cell. On its own mesh of k-points, that structure's gap is 4.5 eV in r²SCAN+rVV10.", "The relaxed crystal is itself among the listed phases, one from the Materials Project, and the Materials Project or the COD lists a sample in its space group.", "No moments survive from a start with parallel spins.", "The band gap is indirect, from Γ to a point near k = (0.59, 0.38, 0.37). The least direct gap lies at a point near k = (0.46, 0.17, 0.12). Here k is in the reciprocal axes of the conventional cell."]}, "run_times": {"relaxation_and_ground_state": ["r²SCAN+rVV10 single point (7 atoms, 4×4×4 k-mesh, spin-polarised): 3 s on 4 vCPUs (Intel Xeon 6975P-C).", "r²SCAN+rVV10 relaxation, 2 runs (7 atoms): 5 s (7×7×7 k-mesh, 2 steps) and 7 s (4×4×4 k-mesh, 6 steps) on 4 vCPUs (Intel Xeon).", "r²SCAN+rVV10 single point with band energies, 3 runs (7 atoms, 5×5×5 k-mesh): from 4 s (bands at 12 k-points) to 8 s (bands at 26 k-points) on 4 vCPUs, summing to 17 s.", "Together these used 2.1 vCPU-minutes."]}}